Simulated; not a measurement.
{"fragment": "MoCl5", "formula": "MoCl5", "covered_by": "CH3*, 8 in the cell, or 7.2 a nm²", "face": "Mo(321)", "about": "Part of a network of reactions for the thermal atomic layer deposition of Mo on itself. The slab was cut from the crystal at rev-vdW-DF2's lattice (a = 3.149 Å), and is 8.2 Å thick, with its lowest 45% of atoms held. It has narrow (110) terraces, between close-packed steps. In rev-vdW-DF2's tests of this slab with Cl, CO and an adatom, a finer k-mesh than the energies' moved an energy of adsorption by up to 0.02 eV (0.9%), a wider cell (where the site was the same) by 0.010 eV (0.5%), and more held layers by 0.007 eV (0.4%), where the percentages are of those energies' mean size.", "method": "Plane-wave PAW DFT in our DFT code. rev-vdW-DF2 made the structures and vibrations, from starts that learned potentials proposed, and r²SCAN+rVV10, optB88-vdW and RPBE are single points on those structures. optB88-vdW is close kin to rev-vdW-DF2, so their agreement shows little. RPBE has no dispersion, so it binds large fragments too weakly, to the slab and to each other. A star marks what is adsorbed. Energies are electronic, with no zero-point energy unless they say so. PET-MAD ran with D3 dispersion. The slab is Mo66, with its lowest 30 atoms held, in a cell of 1.11 nm² by 25 Å, with a dipole correction. Its k-mesh is 2×2 shifted for structures and 3×3 for energies, which are extrapolated from a Gaussian smearing of 0.2 eV. Each energy had a search for lower electronic states. rev-vdW-DF2's also tested for a magnet, and the other methods have spin only where it found one. In a bond or a structure the slab's atoms are marked (s) and the layer's (l), and z is from the slab's highest atom under the layer alone. Atoms count as bonded within 1.22 times the sum of their covalent radii plus 0.1 Å, and hollows of different stacking aren't told apart. Wavenumbers are with the slab held still, so by the reduced mass the stretch of a bond to one of its atoms is too low, by up to about half where that atom is much the lighter. The layer is held still too, so the stretch of a heavy atom's bond to one of its light atoms can be several times too low. The layer's copies are spectators, and whatever the equation names is added to them. Every structure has that same count, which stay whole on the slab but are arranged anew, and its energy is taken against the layer alone, as its own search arranged it, which needn't be the lowest way. What is added can squeeze the spectators into the rest of a small cell, which can cost more than on a wide face at this coverage. Only a metal atom that is added, bare or in a complex, may bond to spectators, and not if one of its ligands is their like. Any other bond to one counts as another species, and so as another step. Whether such a layer would form, or last at a process's temperature, isn't tested here.", "the_layer_alone_in_rev-vdW-DF2": {"copies_by_their_bonds": {"C to 2 Mo": 6, "C to 3 Mo": 2}}, "known_errors": ["Against 9 binding energies of H, O and small molecules on Ru, Rh and Ir, derived from measurements, the mean absolute error was 0.33 eV (29% of the mean size) in rev-vdW-DF2, 0.49 (43%) in r²SCAN+rVV10, 0.33 (29%) in optB88-vdW and 0.29 (25%) in RPBE. In rev-vdW-DF2, all of them were too strong. RPBE's error is mostly that of NH₃ and two alkanes, which it binds too weakly or not at all. In rev-vdW-DF2, 7 differences between them of over 0.2 eV (0.61 on average) were 25% off, and 100% had the right sign. So rev-vdW-DF2 missed our pass mark (0.2 eV and 25%, with differences under 50% off and 85% right in sign). Trends between faces are barely tested. No measured case had a halogen, a precursor or a large ligand, or was on Mo or a compound.", "In all 26 whole reactions that were checked against tabulated enthalpies (of metal halides, carbonyls and RuO₄), all four methods put the way from the gaseous precursor to the film too far uphill, by a mean 1.6 to 1.9 eV a molecule (47% to 57% of the mean size). Their spread doesn't show this error, and how it's shared among the steps is unknown.", "That check is of clean faces. Among spectators only two values were checked, water's binding among O on Ru and CO's barrier to burning among O on Rh (with 0.44 of a layer, against the measured 0.5), and the mean absolute error was 0.18 eV (20% of the mean size) in rev-vdW-DF2, 0.33 (37%) in r²SCAN+rVV10, 0.18 (21%) in optB88-vdW and 0.27 (30%) in RPBE. These are too few for a pass.", "A lower arrangement may exist. A fragment that is no step's reactant has seldom had such a start.", "Of 161 random states and tops on covered faces, a search twice as long from another seed found one lower by over 0.1 eV for 29 (18%), by 1.12 eV at most, and only a higher one for 25. It found one for 1 of the 2 that had none.", "In 14 random cases with no spin in the narrower cells, VASP's r²SCAN+rVV10 gave the saddles' heights over their two ends within 0.008 eV of this program's on average (1.0% of their mean size), and 0.04 eV at worst."], "search": "The learned potential PET-MAD relaxed 56 starts, and then 48 changes to the lowest. The starts brought the free molecule down onto the layer or into a hole in it, or took its poses from the clean face, so a lower form may lie behind a barrier. One more had DFT's state on the clean face, held while the spectators settled. Some were set aside, as it broke up (5 starts). Another learned potential relaxed the lowest again. DFT relaxed 7 of the proposed structures. The given state is from one that was taken from the path of a step.", "reaction": "MoCl5(g) → MoCl5*", "its_energy_eV": {"covered": {"rev-vdW-DF2": -2.84, "r²SCAN+rVV10": -3.15, "optB88-vdW": -2.52, "RPBE": 0.67, "range": "3.82 eV, 166% of their mean size (0.63 eV without RPBE)", "signs": "differ, but only by RPBE's"}, "clean": {"rev-vdW-DF2": -7.03, "r²SCAN+rVV10": -7.63, "optB88-vdW": -6.9, "RPBE": -4.84}}, "rise_from_the_clean_face_eV": {"rev-vdW-DF2": 4.18, "r²SCAN+rVV10": 4.48, "optB88-vdW": 4.38, "RPBE": 5.51, "range": "1.33 eV, 29% of their mean size (0.30 eV without RPBE)", "signs": "agree"}, "entrance": "PET-MAD pressed the molecule through the layer onto the slab and lifted it off in several ways, and DFT relaxed only the highest point of the lowest one or two, with the height of its centre held and springs that keep its bonds from stretching far, which can raise it. A point whose layer then moved by over 0.8 Å is passed over, so the easiest way in may be lower. It lay 4.8 Å from the slab, and at -0.91 eV against the free molecule in rev-vdW-DF2. So no clear barrier over the gas was seen, but the potential may hide one further in.", "in_rev-vdW-DF2": {"bonded": "Mo to 4 Mo; Cl to 1 Mo; Cl to 3 Mo; Cl to 2 Mo (×2)", "bonded_on_the_clean_face": "Mo to 4 Mo; Cl to 2 Mo (×4)", "bonds_to_the_slab_Å": {"Mo1–Mo(s)": [2.71, 2.73, 3.06, 3.08], "Cl2–Mo(s)": [2.48], "Cl4–Mo(s)": [2.41, 2.5, 2.76], "Cl5–Mo(s)": [2.46, 2.61], "Cl6–Mo(s)": [2.49, 2.52]}, "own_bonds_Å": {"Mo1–Cl2": 2.49, "Mo1–Cl3": 2.48, "Mo1–Cl4": 2.36, "Mo1–Cl5": 2.53, "Mo1–Cl6": 2.42}, "bader_charge_e": -1.77, "bader_charges_e": {"Mo1": 0.99, "Cl2": -0.57, "Cl3": -0.57, "Cl4": -0.56, "Cl5": -0.54, "Cl6": -0.52}, "work_function_eV": {"the_layer_alone": 3.82, "with_it": 4.86}, "wavenumbers_cm-1": "86 94 127 137 140 149 163 207 222 229 240 248 253 270 278 293 337 369", "to_the_nearest_spectators_Å": ["Cl6–H(l) 2.31", "Cl4–H(l) 2.40", "Cl6–C(l) 2.69"], "structure_Å": "Mo1 0.00 0.00 1.07; Cl2 -0.57 2.37 1.58; Cl3 0.52 0.20 3.49; Cl4 2.36 0.14 1.11; Cl5 0.41 -2.40 1.78; Cl6 -2.09 -0.71 2.04; Mo(s) -1.42 0.51 -1.62; Mo(s) 0.51 -1.34 -1.64; Mo(s) 1.51 1.12 -0.91; Mo(s) -1.47 -2.01 0.01; Mo(s) -0.42 2.95 -0.82; Mo(s) 3.56 -0.81 -0.87; Mo(s) 4.39 1.61 -0.02; Mo(s) 0.52 -4.02 -0.07; Mo(s) -3.65 -0.19 0.13; H(l) -2.87 1.34 1.31; H(l) 3.31 -2.04 1.45; C(l) -4.75 -0.33 2.18"}, "doubts": ["Some of these results are doubtful; see the notes after them."], "notes_on_the_results": {"doubts": ["In rev-vdW-DF2 2 of 6 starts of MoCl5* on the clean face didn't stay as they were. The lowest of those became MoCl* + 4 Cl*, 2.03 eV below the given state, which may be short-lived.", "On PET-MAD 99 of 112 starts of MoCl5* on the clean face broke up, so it may split as it lands. Its state is only the lowest that stayed whole."]}, "run_times": ["a search for a fragment's layers with the learned potential PET-MAD (138 atoms): 4,027 s on 16 vCPUs (AMD EPYC).", "anneals by molecular dynamics, and relaxations with a learned potential, and not DFT (98 atoms): 57 s on one shared H100.", "relaxations with a learned potential, and not DFT, 2 runs (98 to 104 atoms): 2 to 3 s each on one shared H100.", "rev-vdW-DF2 relaxation of a slab in our DFT code, 12 runs (98 to 104 atoms): 101 to 689 s each on 16 vCPUs (AMD EPYC, Intel Xeon).", "rev-vdW-DF2 single point on a slab in our DFT code, with a search for lower electronic states, 5 runs (98 to 104 atoms): 35 to 712 s each on 16 vCPUs (AMD EPYC, Intel Xeon).", "a search for a fragment's poses with the learned potential PET-MAD (72 atoms): 1,555 s on 16 vCPUs (AMD EPYC).", "a search for a fragment's poses among spectators with the learned potential PET-MAD (104 atoms): 1,337 s on 16 vCPUs (Intel Xeon).", "a search for spectators' places around a held fragment with the learned potential PET-MAD (104 atoms): 136 s on 16 vCPUs (AMD EPYC).", "r²SCAN+rVV10 single point on a slab in our DFT code, with a search for lower electronic states, 3 runs (98 to 104 atoms): 206 to 389 s each on 16 vCPUs (AMD EPYC, Intel Xeon).", "optB88-vdW single point on a slab in our DFT code, with a search for lower electronic states, 3 runs (98 to 104 atoms): 77 to 98 s each on 16 vCPUs (AMD EPYC).", "RPBE single point on a slab in our DFT code, with a search for lower electronic states, 3 runs (98 to 104 atoms): 64 to 108 s each on 16 vCPUs (AMD EPYC, Intel Xeon).", "rev-vdW-DF2 force constants of an adsorbate by finite differences in our DFT code (104 atoms): 1,004 s on 16 vCPUs (Intel Xeon).", "rev-vdW-DF2 relaxation with a molecule's height held in our DFT code, with the learned potential PET-MAD choosing the steps, 2 runs (104 atoms): 702 to 704 s each on 16 vCPUs (Intel Xeon).", "rev-vdW-DF2 single point on a slab in our DFT code, with a search for lower electronic states (104 atoms): 328 s on 32 vCPUs (Intel Xeon).", "r²SCAN+rVV10 single point on a slab in our DFT code, with a search for lower electronic states (104 atoms): 1,390 s on 32 vCPUs (AMD EPYC).", "optB88-vdW single point on a slab in our DFT code, with a search for lower electronic states (104 atoms): 231 s on 32 vCPUs (AMD EPYC).", "RPBE single point on a slab in our DFT code, with a search for lower electronic states (104 atoms): 267 s on 32 vCPUs (Intel Xeon)."]}